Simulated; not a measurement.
{"formula": "FeIr4ZnGa2", "space_group": "P4/mmm", "property": "magnetic moments under pressure", "method": {"name": "r²SCAN, from cells of slightly less and more volume with the shape and atoms relaxed, at 0 K", "program": "dft", "known_error": "In our tests of r²SCAN on three strongly magnetic metals, the net moment's fall with pressure was within 12% of the measured one in two of them, but three times too small in YFe₂, and in 29 crystals whose d ln m/d ln V was 1 or more, another meta-GGA found no magnetic order in half, and typically differed by a factor of two in the rest."}, "notes": ["The values leave out spin–orbit coupling.", "The remaining notes are on the crystal's structure and ground state.", "r²SCAN can give a metal moments that are too large, or that the real one lacks, and can choose the wrong order."], "values": {"log_moment_slope_with_log_volume": 0.3, "hydrostatic_bulk_modulus_GPa": 250}, "structure": {"cell": {"a": 4.259, "c": 6.011}, "sites": [["Fe", "1a", 0, 0, 0], ["Ir", "4i", 0, 0.5, 0.248], ["Zn", "1d", 0.5, 0.5, 0.5], ["Ga", "1b", 0, 0, 0.5], ["Ga", "1c", 0.5, 0.5, 0]], "relaxed_in": "r²SCAN", "starting_structure": "a calculated one from the Open Quantum Materials Database"}, "ground_state": {"method": "r²SCAN", "program": "dft", "energy_above_hull_meV_per_atom": 0, "magnetic_order": "ferromagnetic"}, "notes_on_the_results": {"notes": ["With 2% less and more volume (steps of 0.02 in ln V), and the shape and atoms relaxed, in the same magnetic order, the pressure changes by +5.24 and −4.75 GPa, which is a bulk modulus of 250 GPa. Each 1% of volume changes a by 0.33% and c by 0.35%.", "The integral of the spin density's size, which is 0.60 μB per atom, changes by −0.59% when squeezed and by +0.61% when stretched, so d ln m/d ln V is 0.30. The net moment changes by −0.012 and +0.013 μB per formula unit."]}, "run_times": {"this_property": ["r²SCAN relaxation in a fixed cell, 5 runs (8 atoms, 768 k-points, spin-polarised): from 10 s (1 step) to 17 s (3 steps) on 16 vCPUs (AMD EPYC), summing to 69 s."]}}